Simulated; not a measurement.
{"formula": "ScHfZr14", "space_group": "Amm2", "property": "relaxed structure and formation energy", "method": {"name": "r²SCAN", "program": "dft", "known_error": "On alloys and other crystals with few anions or none in our tests, it missed measured formation enthalpies by 0.05 eV per atom and volumes by 1.5% on average. Its competing phases and elements may have used any of our builds. Put on one zero, their energies agreed within 0.13 meV per atom in nine of ten, but about one magnetic run in fifty ended in another state."}, "notes": ["A learned potential took the relaxation's first steps, and DFT finished it. No distortion of lower symmetry was looked for, except any that an order of spins or orbitals brings, so the crystal may be unstable against one.", "The values with spin–orbit coupling rest on a further run, with no atom moved. All the others leave it out.", "The hull is built from a list of measured and predicted phases of these elements, in the same method. Most of those were relaxed by a learned potential and then loosely by DFT, which in a few left the potential's cell as it was.", "In our tests the cohesive energies of 22 transition metals missed by 0.4 eV per atom on average, and a compound carries its elements' errors in proportion.", "The states at the Fermi level are averaged over about 0.1 eV.", "A label such as Zr1 counts that element's sites, in the structure's order.", "The formation energy is relative to hcp Sc (ferromagnetic in r²SCAN, unlike the real metal; the moments lower that metal by about 40 meV per Sc atom), hcp Hf and ω-Zr (lower in r²SCAN than its usual form).", "Our list of phases has no other structure of this formula, so none was compared."], "structure": {"cell": {"a": 9.98, "b": 7.389, "c": 10.106}, "sites": [["Sc", "2a", 0, 0, 0], ["Hf", "2a", 0, 0, 0.4365], ["Zr", "2b", 0.5, 0, 0.4122], ["Zr", "2b", 0.5, 0, 0.846], ["Zr", "4c", 0.2416, 0, 0.2083], ["Zr", "4c", 0.2582, 0, 0.6396], ["Zr", "4d", 0, 0.2088, 0.7195], ["Zr", "4e", 0.5, 0.2097, 0.1275], ["Zr", "8f", 0.2491, 0.2125, 0.9228]], "relaxed_in": "r²SCAN", "before_relaxation": {"source": "a calculated one from the Alexandria database", "space_group": "Amm2", "cell": {"a": 9.935, "b": 7.407, "c": 10.096}, "sites": [["Sc", "2a", 0, 0, 0], ["Hf", "2a", 0, 0, 0.4419], ["Zr", "2b", 0.5, 0, 0.4116], ["Zr", "2b", 0.5, 0, 0.8526], ["Zr", "4c", 0.2408, 0, 0.2072], ["Zr", "4c", 0.2587, 0, 0.6459], ["Zr", "4d", 0, 0.2103, 0.722], ["Zr", "4e", 0.5, 0.2118, 0.1313], ["Zr", "8f", 0.2493, 0.2166, 0.9255]]}}, "values": {"formation_energy_eV_per_atom": 0.062, "energy_above_hull_meV_per_atom": 79, "cohesive_energy_eV_per_atom": 5.57, "band_gap_eV": 0.0, "states_at_fermi_level_per_eV_per_atom": 0.97, "unenhanced_sommerfeld_coefficient_mJ_per_K2_per_mol_of_atoms": 2.29, "density_g_per_cm3": 6.69, "volume_Å3_per_atom": 23.29, "magnetic_order": "none", "formation_energy_with_spin_orbit_eV_per_atom": 0.061, "band_gap_with_spin_orbit_eV": 0.0, "states_at_fermi_level_with_spin_orbit_per_eV_per_atom": 0.97, "dimensions_of_bonding": 3, "is_polar": true, "nearest_neighbours_Å": {"Sc–Zr": 3.04, "Zr–Zr": 3.04, "Hf–Zr": 3.07}, "neighbours": {"Sc": "10 Zr at 3.04 to 3.23 Å and 2 Hf at 3.75 Å [distorted anticuboctahedron]", "Hf": "12 Zr at 3.07 to 3.34 Å and 2 Sc at 3.75 Å", "Zr1": "14 Zr (12 at 3.06 to 3.33 and 2 at 3.75 Å)", "Zr2": "12 Zr (10 at 3.06 to 3.24 and 2 at 3.75 Å) [distorted anticuboctahedron]", "Zr3": "11 Zr (9 at 3.04 to 3.30 and 2 at 3.76 Å), 1 Sc at 3.20 Å and 1 Hf at 3.34 Å", "Zr4": "12 Zr (10 at 3.05 to 3.33 and 2 at 3.76 Å) and 1 Hf at 3.29 Å", "Zr5": "2 Hf at 3.07 and 3.25 Å, 7 Zr (1 at 3.09, 2 at 3.11 and 4 at 3.23 Å) and 2 Sc at 3.09 and 3.23 Å", "Zr6": "11 Zr at 3.06 to 3.27 Å", "Zr7": "9 Zr at 3.04 to 3.29 Å, 1 Sc at 3.04 Å and 1 Hf at 3.27 Å"}, "lowest_mixture_of_other_formulas": [{"formula": "ScZr8", "space_group": "P6/mmm", "share_of_atoms": 0.562, "formation_energy_eV_per_atom": -0.02, "structure_is_by_analogy": true}, {"formula": "Zr", "share_of_atoms": 0.25}, {"formula": "HfZr2", "space_group": "P6/mmm", "share_of_atoms": 0.188, "formation_energy_eV_per_atom": -0.03, "structure_is_from": "OQMD"}], "energy_above_that_mixture_meV_per_atom": 79}, "notes_on_the_results": {"notes": ["No lower state came from starting with parallel or opposed spins."]}, "run_times": {"relaxation_and_ground_state": ["The learned potential PET-MAD, first guess at the structure, which DFT may not use (16 atoms): 17 s on 4 vCPUs (AMD EPYC).", "r²SCAN single point, 2 runs (16 atoms): 33 s (96 k-points, light settings) and 83 s (32 k-points, spin-polarised) on 4 vCPUs (Intel Xeon).", "r²SCAN single point, 22 runs (16 atoms): from 13 s (96 k-points, spin-polarised, light settings) to 49 s (256 k-points) on 16 vCPUs, summing to 12 min.", "r²SCAN relaxation (16 atoms, 108 k-points, 8 steps): 54 s on 16 vCPUs (Intel Xeon).", "r²SCAN single point with band energies (16 atoms, 144 k-points, bands at 133 k-points): 57 s on 16 vCPUs (Intel Xeon).", "r²SCAN single point with density of states (16 atoms, 63 k-points, 504-point k-mesh for the density of states): 35 s on 16 vCPUs (Intel Xeon).", "r²SCAN+SOC single point with density of states (16 atoms, 63 k-points, 504-point k-mesh for the density of states): 3.5 min on 16 vCPUs (Intel Xeon).", "Together these used 4.8 vCPU-hours."]}}